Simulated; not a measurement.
{"formula": "C12H15Cl3", "space_group": "P-1", "property": "electric field gradients and quadrupole couplings", "method": {"name": "r²SCAN+rVV10", "program": "dft", "known_error": "In our tests on 74 crystals, 83 quadrupole couplings of various elements lay typically 10% from the measured ones, and within 25% four times in five, though small ones can be far off."}, "notes": ["The gradients are for atoms at rest. Vzz is the tensor's principal value of largest size. A coupling is the size of eQVzz/h, for the isotope's tabulated quadrupole moment Q (Stone, IAEA, INDC(NDS)-0833, 2021). A site's number counts its element's sites in the structure's order.", "Our tests had no ²H. Where water or a CH₃, NH₃ or NH₄ group turns, a measured coupling is an average, and can be far smaller.", "The remaining notes are on the crystal's structure and ground state.", "In a crystal of molecules, the gap in r²SCAN+rVV10 was typically 35 to 45% narrower than by G₀W₀ in our tests."], "caution": "Some of these results are doubtful; see the notes after them.", "values": {"sites": {"C1": {"Vzz_1e21_V_per_m2": 3.16, "asymmetry": 0.2}, "C2": {"Vzz_1e21_V_per_m2": 1.73, "asymmetry": 0.7}, "C3": {"Vzz_1e21_V_per_m2": 0.91, "asymmetry": 0.57}, "C4": {"Vzz_1e21_V_per_m2": 5.04, "asymmetry": 0.24}, "C5": {"Vzz_1e21_V_per_m2": 3.02, "asymmetry": 0.23}, "C6": {"Vzz_1e21_V_per_m2": 1.65, "asymmetry": 0.86}, "C7": {"Vzz_1e21_V_per_m2": 1.62, "asymmetry": 0.83}, "C8": {"Vzz_1e21_V_per_m2": 3.06, "asymmetry": 0.25}, "C9": {"Vzz_1e21_V_per_m2": 0.82, "asymmetry": 0.41}, "C10": {"Vzz_1e21_V_per_m2": 5.03, "asymmetry": 0.2}, "C11": {"Vzz_1e21_V_per_m2": 4.92, "asymmetry": 0.18}, "C12": {"Vzz_1e21_V_per_m2": 0.82, "asymmetry": 0.81}, "H1": {"Vzz_1e21_V_per_m2": 2.76, "asymmetry": 0.04, "isotope": "2H", "quadrupole_coupling_size_MHz": 0.191, "highest_NQR_line_MHz": 0.145}, "H2": {"Vzz_1e21_V_per_m2": 2.81, "asymmetry": 0.05, "isotope": "2H", "quadrupole_coupling_size_MHz": 0.194, "highest_NQR_line_MHz": 0.148}, "H3": {"Vzz_1e21_V_per_m2": 2.73, "asymmetry": 0.02, "isotope": "2H", "quadrupole_coupling_size_MHz": 0.188, "highest_NQR_line_MHz": 0.142}, "H4": {"Vzz_1e21_V_per_m2": 2.76, "asymmetry": 0.03, "isotope": "2H", "quadrupole_coupling_size_MHz": 0.191, "highest_NQR_line_MHz": 0.144}, "H5": {"Vzz_1e21_V_per_m2": 2.74, "asymmetry": 0.03, "isotope": "2H", "quadrupole_coupling_size_MHz": 0.189, "highest_NQR_line_MHz": 0.143}, "H6": {"Vzz_1e21_V_per_m2": 2.72, "asymmetry": 0.03, "isotope": "2H", "quadrupole_coupling_size_MHz": 0.188, "highest_NQR_line_MHz": 0.142}, "H7": {"Vzz_1e21_V_per_m2": 2.8, "asymmetry": 0.04, "isotope": "2H", "quadrupole_coupling_size_MHz": 0.194, "highest_NQR_line_MHz": 0.147}, "H8": {"Vzz_1e21_V_per_m2": 2.78, "asymmetry": 0.03, "isotope": "2H", "quadrupole_coupling_size_MHz": 0.192, "highest_NQR_line_MHz": 0.146}, "H9": {"Vzz_1e21_V_per_m2": 2.88, "asymmetry": 0.05, "isotope": "2H", "quadrupole_coupling_size_MHz": 0.199, "highest_NQR_line_MHz": 0.152}, "H10": {"Vzz_1e21_V_per_m2": 2.76, "asymmetry": 0.03, "isotope": "2H", "quadrupole_coupling_size_MHz": 0.191, "highest_NQR_line_MHz": 0.145}, "H11": {"Vzz_1e21_V_per_m2": 2.74, "asymmetry": 0.05, "isotope": "2H", "quadrupole_coupling_size_MHz": 0.19, "highest_NQR_line_MHz": 0.144}, "H12": {"Vzz_1e21_V_per_m2": 2.85, "asymmetry": 0.05, "isotope": "2H", "quadrupole_coupling_size_MHz": 0.197, "highest_NQR_line_MHz": 0.15}, "H13": {"Vzz_1e21_V_per_m2": 2.81, "asymmetry": 0.04, "isotope": "2H", "quadrupole_coupling_size_MHz": 0.194, "highest_NQR_line_MHz": 0.148}, "H14": {"Vzz_1e21_V_per_m2": 2.81, "asymmetry": 0.02, "isotope": "2H", "quadrupole_coupling_size_MHz": 0.194, "highest_NQR_line_MHz": 0.147}, "H15": {"Vzz_1e21_V_per_m2": 2.75, "asymmetry": 0.02, "isotope": "2H", "quadrupole_coupling_size_MHz": 0.19, "highest_NQR_line_MHz": 0.144}, "Cl1": {"Vzz_1e21_V_per_m2": 34.5, "asymmetry": 0.02, "Vzz_axis": "towards a neighbouring C", "isotope": "35Cl", "quadrupole_coupling_size_MHz": 68.2, "highest_NQR_line_MHz": 34.1}, "Cl2": {"Vzz_1e21_V_per_m2": 34.1, "asymmetry": 0.03, "Vzz_axis": "towards a neighbouring C", "isotope": "35Cl", "quadrupole_coupling_size_MHz": 67.4, "highest_NQR_line_MHz": 33.7}, "Cl3": {"Vzz_1e21_V_per_m2": 34.3, "asymmetry": 0.01, "Vzz_axis": "towards a neighbouring C", "isotope": "35Cl", "quadrupole_coupling_size_MHz": 67.7, "highest_NQR_line_MHz": 33.8}}}, "structure": {"cell": {"a": 9.122, "b": 9.197, "c": 9.123, "alpha": 118.93, "beta": 107.6, "gamma": 102.07}, "sites": [["C", "2i", 0.0436, 0.3054, 0.3965], ["C", "2i", 0.0583, 0.8175, 0.407], ["C", "2i", 0.0988, 0.3585, 0.2834], ["C", "2i", 0.1109, 0.8859, 0.3043], ["C", "2i", 0.1119, 0.304, 0.6759], ["C", "2i", 0.1273, 0.806, 0.6777], ["C", "2i", 0.1615, 0.3664, 0.5775], ["C", "2i", 0.1801, 0.8681, 0.5807], ["C", "2i", 0.2367, 0.3617, 0.8664], ["C", "2i", 0.2552, 0.8594, 0.8625], ["C", "2i", 0.3401, 0.4977, 0.6628], ["C", "2i", 0.3655, 0.9815, 0.6613], ["H", "2i", 0.0058, 0.8751, 0.1976], ["H", "2i", 0.021, 0.2513, 0.1315], ["H", "2i", 0.0887, 0.4848, 0.3102], ["H", "2i", 0.1851, 0.4013, 0.9661], ["H", "2i", 0.2088, 0.0259, 0.3974], ["H", "2i", 0.2179, 0.763, 0.895], ["H", "2i", 0.23, 0.3809, 0.3165], ["H", "2i", 0.2668, 0.2487, 0.8546], ["H", "2i", 0.3562, 0.477, 0.9316], ["H", "2i", 0.3524, 0.5737, 0.6025], ["H", "2i", 0.3807, 0.8814, 0.8726], ["H", "2i", 0.3889, 0.0525, 0.5985], ["H", "2i", 0.4002, 0.5946, 0.8162], ["H", "2i", 0.4256, 0.0853, 0.8146], ["H", "2i", 0.4345, 0.8951, 0.6379], ["Cl", "2i", 0.2042, 0.7462, 0.1761], ["Cl", "2i", 0.2833, 0.078, 0.0607], ["Cl", "2i", 0.4773, 0.3795, 0.6213]], "relaxed_in": "r²SCAN+rVV10", "starting_structure": "a measured one from the Crystallography Open Database"}, "ground_state": {"method": "r²SCAN+rVV10", "program": "dft", "energy_above_hull_meV_per_atom": 95, "magnetic_order": "none"}, "notes_on_the_results": {"notes": ["By Löwdin's projections, Cl1's p orbital along the axis of Vzz holds 1.30 electrons, and the two across it 1.96 each on average; Cl2's p orbital along the axis of Vzz holds 1.31 electrons, and the two across it 1.96 each on average; Cl3's p orbital along the axis of Vzz holds 1.30 electrons, and the two across it 1.96 each on average. These counts move charge from anions to cations, so they compare only between sites with like neighbours, and to about 0.03 electron. In our tests such counts followed large changes of a gradient, but not always those of about 10%.", "Where the asymmetry is near 1, Vzz's sign and axis say little.", "The remaining notes are on the crystal's structure and ground state.", "Its volume ends 5% smaller than in the measured structure from which it began. The calculation leaves out thermal and zero-point expansion."]}, "run_times": {"this_property": ["r²SCAN+rVV10 single point with electric field gradients (60 atoms, 4×4×4 k-mesh): 33 s on 16 vCPUs (Intel Xeon).", "r²SCAN+rVV10 single point (60 atoms, 4×4×4 k-mesh): 46 s on 16 vCPUs (Intel Xeon).", "Together these used 21 vCPU-minutes."]}}